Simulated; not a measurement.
{"formula": "Cu2B2SeS3", "space_group": "C2", "property": "point defect", "of": {"defect": "F on S's site", "site": ["S", "4c", 0.2499, 0.7674, 0.3059]}, "method": {"name": "HSE06 supercell at one k-point, with the atoms held where r²SCAN left them after a search in PBEsol, and corrected for its size", "program": "VASP 6.6.1, with our DFT code for the band gap and the permittivities, and pydefect 0.10.1 for the correction", "known_error": "Twenty donors' levels were 0.13 eV from measured ones on average, but the eight deeper than 0.1 eV were 0.3 off and the worst 1.2."}, "notes": ["Charges from +1 to −1 were calculated, in a supercell of 64 atoms whose images lie 10.2 Å apart. There, at one mean-value k-point, away from Γ, VASP relaxed twelve defect structures with PBEsol, and then, with r²SCAN, the best at each charge that the defect held. A relaxation stops, often at its first step in the second functional, once it is predicted to gain under 4 meV more in the first or 8 meV in the second, and that gain is counted. One that runs out of steps may have up to 50 meV left. The size correction (after Kumagai and Oba) uses a static permittivity of 9.2 to 9.5 by axis. Of two sites it is on the one that is lowest at a charge of +1, by 0.06 eV in PBEsol. Its other charges were started only there, and on another site its levels may differ.", "Only the nearest neighbours are listed, so longer bonds may be left out.", "The remaining notes are on the crystal's structure and ground state.", "r²SCAN puts Cu's and Ag's filled d levels too high, so such a compound's gap is typically 0.6 to 1.1 eV too narrow, and can close."], "caution": "Some of these results are doubtful; see the notes after them.", "structure": {"cell": {"a": 10.436, "b": 5.014, "c": 5.116, "beta": 118.37}, "sites": [["Cu", "4c", 0.1335, 0, 0.8728], ["B", "4c", 0.1283, 0.5226, 0.3879], ["Se", "2a", 0, 0.3104, 0], ["S", "2b", 0, 0.7168, 0.5], ["S", "4c", 0.2499, 0.7674, 0.3059]], "relaxed_in": "r²SCAN", "starting_structure": "a calculated one from the Open Quantum Materials Database"}, "values": {"host_band_gap_eV": 2.57, "stable_charges": [1, 0, -1], "transition_levels": [{"charges": "+1/0", "above_valence_band_eV": 1.75, "below_conduction_band_eV": 0.82}, {"charges": "0/-1", "above_valence_band_eV": 1.79, "below_conduction_band_eV": 0.78}]}, "ground_state": {"method": "r²SCAN", "program": "our DFT code", "energy_above_hull_meV_per_atom": 21, "magnetic_order": "none"}, "notes_on_the_results": {"notes": ["VASP then ran HSE06 on three of the defect's structures and on the perfect cell, with the atoms held. Those are the states that were stable in r²SCAN or might become so, and the hybrid hasn't tested any other charge. The valence-band top is the perfect cell's highest level, moved by r²SCAN's step from its k-point to the true top, and the gap of 2.6 eV is HSE06's by our DFT code.", "As the Fermi level rises through the gap, the defect's charge goes from +1 to 0, then −1. (+1/0) lies 1.75 eV above the valence-band top and 0.82 eV below the conduction-band bottom. (0/−1) lies 1.79 eV above the valence-band top and 0.78 eV below the conduction-band bottom.", "Counting from the valence-band top, the study from r²SCAN's energies, in the same gap, has (+1/−1) at 1.76 eV.", "At a charge of +1, it has 1 B at 1.38 Å, where S had 2 B at 1.95 Å and 2 Cu at 2.28 Å (of which 2 Cu are now 2.87 to 2.97 Å away and 1 B is now 3.07 Å away), and lies 0.6 Å off the site, and one B atom has moved 0.8 Å away from the defect's site. At a charge of 0, with one unpaired electron and 62% of the atoms' spin on one B and one Cu, it has 1 B at 1.38 Å, where S had 2 B at 1.95 Å and 2 Cu at 2.28 Å (of which 2 Cu are now 2.87 to 3.00 Å away and 1 B is now 3.28 Å away), and lies 0.6 Å off the site, and one B atom has moved 1.0 Å away from the defect's site. At a charge of −1, it has 1 B at 1.38 Å and 1 Cu at 2.44 Å, where S had 2 B at 1.95 Å and 2 Cu at 2.28 Å (of which 1 Cu is now 2.59 Å away and 1 B is now 2.73 Å away), and lies 0.8 Å off the site, and one Cu atom has moved 1.2 Å off its site.", "The charge 0 is stable by only 0.02 eV, which is within this method's error, so it may not be stable at all. HSE06 often makes so wide a gap too narrow, by a few tenths of an eV or, in the widest, by over 2 eV, so levels may lie further from one edge or both than is given, and one just inside the true gap may be missed."]}, "run_times": {"this_property": ["Our DFT code, r²SCAN single point (8 atoms, 75 k-points): 9 s on 4 vCPUs (AMD EPYC).", "Our DFT code, HSE06 single point with band energies (8 atoms, 75 k-points, bands at 3 k-points): 45 s on 16 vCPUs (AMD EPYC).", "Our DFT code, r²SCAN single point with band energies (8 atoms, 180 k-points, bands at 4 k-points): 15 s on 4 vCPUs (AMD EPYC).", "Our DFT code, r²SCAN DFPT Γ-point phonons, permittivity and Born charges with their ground state (8 atoms, 128 k-points, further k-points of its own for the field's response): 28 s on 16 vCPUs (AMD EPYC).", "pydefect, finite-size charge corrections, 16 runs: 1 to 3 s each on 4 vCPUs (AMD EPYC), summing to 37 s.", "Its runs, timed or not, include those on the perfect crystal, and the semilocal search for the defect's structures."]}}